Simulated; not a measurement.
{"fragment": "CH", "formula": "CH", "face": "Cu(111)", "about": "Part of a network of reactions for the thermal atomic layer deposition of Cu on itself. The slab was cut from the crystal at rev-vdW-DF2's lattice (a = 3.608 Å), and is 6.2 Å thick, with its lowest 50% of atoms held. In rev-vdW-DF2's tests of this slab with Cl, CO and an adatom, a finer k-mesh than the energies' moved an energy of adsorption by up to 0.02 eV (1.4%), a wider cell (where the site was the same) by 0.03 eV (2.2%), and more held layers by 0.04 eV (3.0%), where the percentages are of those energies' mean size.", "method": "Plane-wave PAW DFT. rev-vdW-DF2 made the structures and vibrations, from starts that learned potentials proposed, and r²SCAN+rVV10, optB88-vdW and RPBE are single points on those structures. optB88-vdW is close kin to rev-vdW-DF2, so their agreement shows little, and RPBE has no dispersion, so it binds large fragments too weakly. A star marks what is adsorbed. Each fragment is alone in its cell on a clean face, where a film that grows is crowded and rough. Energies are electronic, with no zero-point energy unless they say so. The slab is Cu64, with its lowest 32 atoms held, in a cell of 0.90 nm² by 22.5 Å, with a dipole correction. Its k-mesh is 2×2 shifted for structures and 4×4 shifted for energies, which are extrapolated from a Gaussian smearing of 0.2 eV. Each energy had a search for lower electronic states. rev-vdW-DF2's also tested for a magnet, and the other methods have spin only where it found one. Free molecules and solids were relaxed in rev-vdW-DF2 too, in cells and meshes of their own, and each method has one cutoff for them and the slab. Atoms count as bonded within 1.22 times the sum of their covalent radii plus 0.1 Å, and hollows of different stacking aren't told apart. Wavenumbers are with the slab held still, so by the reduced mass the stretch of a bond to one of its atoms is too low, by up to about half where that atom is much the lighter.", "search": "The learned potential PET-MAD relaxed 32 starts, which were made by docking it at random sites. It then tried 16 changes to the lowest. Another learned potential relaxed 48 more starts. DFT relaxed 2 of the proposed structures.", "known_errors": ["Against 9 binding energies of H, O and small molecules on Ru, Rh and Ir, derived from measurements, the mean absolute error was 0.33 eV (29% of the mean size) in rev-vdW-DF2, 0.49 (43%) in r²SCAN+rVV10, 0.33 (29%) in optB88-vdW and 0.29 (25%) in RPBE. In rev-vdW-DF2, all of them were too strong. RPBE's error is mostly that of NH₃ and two alkanes, which it binds too weakly or not at all. In rev-vdW-DF2, 7 differences between them of over 0.2 eV (0.61 on average) were 25% off, and 100% had the right sign. So rev-vdW-DF2 missed our pass mark (0.2 eV and 25%, with differences under 50% off and 85% right in sign). Trends between faces are barely tested. No measured case had a halogen, a precursor or a large ligand, or was on Mo or a compound.", "A random 75 early fragments were searched again, about three times as hard and from another seed. In rev-vdW-DF2 that found a state over 0.1 eV lower (3% of a mean formation energy) in 6 of them, by at most 0.8 eV. The larger ones among them had had about 50 to 65 starts on PET-MAD, where later ones have 112."], "formation_energy_eV": {"reaction": "CH4(g) → CH* + 1.5 H2(g)", "rev-vdW-DF2": 2.43, "r²SCAN+rVV10": 2.43, "optB88-vdW": 2.45, "RPBE": 2.8, "range": "0.37 eV, 15% of their mean size (0.02 eV without RPBE)", "signs": "agree"}, "in_rev-vdW-DF2": {"bonded": "C to 3 Cu", "bonds_to_the_slab_Å": {"C1–Cu(s)": [1.9, 1.9, 1.91]}, "own_bonds_Å": {"C1–H2": 1.1}, "bader_charge_e": -0.53, "bader_charges_e": {"C1": -0.6, "H2": 0.07}, "work_function_eV": {"clean": 5.02, "with_it": 4.96}, "d_band_centre_of_the_bonded_atoms_when_clean_eV": -2.44, "largest_move_of_a_slab_atom_Å": 0.11, "wavenumbers_cm-1": "372 405 532 586 599 3009", "poses_and_their_eV_above_it_on_the_structures_mesh": [["C to 3 Cu", 0.0], ["C to 3 Cu", 0.06]], "structure_Å": "C1 0.00 0.00 1.22; H2 -0.01 0.01 2.32; Cu(s) 1.30 0.80 0.08; Cu(s) -1.34 0.78 0.10; Cu(s) -0.04 -1.52 0.08"}, "run_times": ["a search for a fragment's poses with the learned potential PET-MAD (66 atoms): 66 s on 16 vCPUs (AMD EPYC).", "relaxations with a learned potential, and not DFT (66 atoms): 4 s on one shared H100.", "rev-vdW-DF2 relaxation of a slab, 3 runs (64 to 66 atoms): 33 to 74 s each on 16 vCPUs (AMD EPYC, Intel Xeon).", "rev-vdW-DF2 single point on a slab, with a search for lower electronic states, 3 runs (64 to 66 atoms): 61 to 339 s each on 16 vCPUs (AMD EPYC, Intel Xeon).", "r²SCAN+rVV10 single point on a slab, with a search for lower electronic states, 2 runs (64 to 66 atoms): 156 to 235 s each on 16 vCPUs (AMD EPYC, Intel Xeon).", "optB88-vdW single point on a slab, with a search for lower electronic states, 2 runs (64 to 66 atoms): 51 to 64 s each on 16 vCPUs (AMD EPYC).", "RPBE single point on a slab, with a search for lower electronic states, 2 runs (64 to 66 atoms): 42 to 83 s each on 16 vCPUs (AMD EPYC, Intel Xeon).", "rev-vdW-DF2 force constants of an adsorbate by finite differences in the DFT code (66 atoms): 156 s on 16 vCPUs (AMD EPYC)."]}